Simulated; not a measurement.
{"formula": "AgMn3Cl8", "space_group": "C2/m", "property": "one free layer's structure and bands, and the energy to peel it off the crystal", "method": {"name": "r²SCAN+U+rVV10 (U = 1.7 eV on Mn)", "program": "dft", "known_error": "Layers with moments or a Hubbard U are all but untested against measurement, and in our tests of r²SCAN+rVV10 on others its exfoliation energies lay within the wide scatter of measurements for three crystals and 35% under the one measurement for a fourth, and of gapless layers only graphene has been compared, whose work function it put 0.3 eV too low."}, "notes": ["The layer's gap and levels depend on the Hubbard U, and on the program: in our tests on three such layers, two programs' gaps differed by 0.03 to 0.5 eV.", "The layer's values leave out spin–orbit coupling.", "The free layer keeps the order of spins that it has within the crystal, though the crystal as a whole is antiferromagnetic, and no other was tried.", "The shortest contact between the crystal's layers is Cl–Cl.", "The layer was relaxed with about 14 Å of vacuum between its images, keeping its symmetry, and wasn't tested for distortions or unstable vibrations. Its cell is converged to about 0.3% by its stress, with any steps made between relaxations in fixed cells.", "The space group and the ground state are the bulk crystal's, as are the sizes of the errors in the later notes, though their warnings about the method hold for the layer too.", "The remaining notes are on the crystal's structure and ground state.", "r²SCAN+U+rVV10 can choose the wrong magnetic order, or give one to a crystal that really has none."], "caution": "The crystal's structure or ground state is in some doubt; see the notes after the results.", "values": {"exfoliation_energy_meV_per_Å2": 13.1, "exfoliation_energy_meV_per_atom": 52, "layer_band_gap_eV": 0.0, "layer_work_function_eV": 7.27, "layer_magnetic_order": "ferrimagnetic", "layer_net_moment_μB_per_formula_unit": 5.89, "layer_thickness_between_outermost_nuclei_Å": 2.85, "layer_strain_when_freed_percent": -0.2, "layer_spacing_in_the_crystal_Å": 5.77, "shortest_contact_between_layers_Å": 3.6}, "structure": {"free_layer": {"layer_group_in_its_standard_setting": "c2/m11", "cell": {"a": 7.338, "b": 7.338, "gamma": 118.38}, "columns": ["element", "x", "y", "height_Å", "moment_within_its_sphere_μB"], "atoms": [["Ag", 0.0, 0.0, 0.0, 0.37], ["Mn", 0.0, 0.5, 0.0, 4.46], ["Mn", 0.5, 0.0, 0.0, 4.46], ["Mn", 0.5, 0.5, 0.0, -4.48], ["Cl", 0.1758, 0.3518, -1.425, 0.05], ["Cl", 0.6482, 0.8242, -1.425, 0.05], ["Cl", 0.6697, 0.3303, -1.401, 0.02], ["Cl", 0.161, 0.839, -1.39, 0.18], ["Cl", 0.839, 0.161, 1.39, 0.18], ["Cl", 0.3303, 0.6697, 1.401, 0.02], ["Cl", 0.3518, 0.1758, 1.425, 0.05], ["Cl", 0.8242, 0.6482, 1.425, 0.05]], "relaxed_in": "r²SCAN+U+rVV10 (U = 1.7 eV on Mn)"}, "bulk_crystal": {"cell": {"a": 12.63, "b": 7.534, "c": 7.249, "beta": 127.3}, "sites": [["Ag", "2a", 0, 0, 0], ["Mn", "2b", 0, 0.5, 0], ["Mn", "4e", 0.25, 0.25, 0], ["Cl", "4i", 0.2438, 0, 0.2395], ["Cl", "4i", 0.2463, 0, 0.7581], ["Cl", "8j", 0.0023, 0.264, 0.7543]], "relaxed_in": "r²SCAN+U+rVV10 (U = 1.7 eV on Mn)", "starting_structure": "a calculated one from the Alexandria database"}}, "ground_state": {"method": "r²SCAN+U+rVV10", "program": "dft", "energy_above_hull_meV_per_atom": 17, "magnetic_order": "antiferromagnetic", "kind_of_order_is_decided_in_this_method": false}, "notes_on_the_results": {"notes": ["Its electrons with a Hubbard U keep the orbitals that they fill in the crystal.", "The remaining notes are on the crystal's structure and ground state.", "The magnetic order is undecided, since the lowest states are too close to rank with confidence.", "The ground state's Fermi level lies about 0.4 eV below a gap of about 3.7 eV, with 2 holes between them for every 24 atoms.", "The crystal comes out as a metal with its U, which suits insulators: a U favours moments, and an order of charges or orbitals that would open a gap can be missed."]}, "run_times": {"this_property": ["r²SCAN+U+rVV10 single point, 9 runs (spin-polarised): from 45 s (12 atoms, 64 k-points, cell with vacuum) to 9.8 min (24 atoms, 384 k-points) on 16 vCPUs (Intel Xeon), summing to 50 min.", "r²SCAN+U+rVV10 relaxation in a fixed cell, 4 runs (12 atoms, 64 k-points, spin-polarised, cell with vacuum): from 69 s to 1.8 min (both of those: 3 steps) on 16 vCPUs (Intel Xeon), summing to 5.9 min.", "r²SCAN+U+rVV10 single point with band energies, 2 runs (12 atoms, 64 k-points, spin-polarised, cell with vacuum): 2.1 min (bands at 22 k-points) and 2.8 min (bands at 102 k-points) on 16 vCPUs (Intel Xeon).", "Together these used 16 vCPU-hours."]}}